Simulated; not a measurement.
{"formula": "Ta4Co5As5", "space_group": "I-4", "property": "point defect", "of": {"defect": "S on As's site", "site": ["As", "2c", 0, 0.5, 0.25]}, "method": {"name": "r²SCAN supercell at one k-point, searched from several starting structures in PBEsol, corrected for its size, and set against HSE06's band edges", "program": "VASP 6.6.1, with our DFT code for the band edges and the permittivity, and pydefect 0.10.1 for the correction"}, "notes": ["Only the nearest neighbours are listed, so longer bonds may be left out. HSE06 may make the gap of a non-magnetic compound of Co far too wide, as it does pyrite's by over 1 eV, so levels may lie nearer one edge or both than is given. The edges' error also passes into the formation energies of charged states, and of those with a shallow or localised carrier.", "The remaining notes are on the crystal's structure and ground state.", "The gap in r²SCAN is typically 20 to 30% too narrow, by our tests."], "caution": "Some of these results are doubtful; see the notes after them.", "structure": {"cell": {"a": 8.854, "c": 5.656}, "sites": [["Ta", "8g", 0.0979, 0.2003, 0.2517], ["Co", "2a", 0, 0, 0], ["Co", "8g", 0.1061, 0.7095, 0.4876], ["As", "2c", 0, 0.5, 0.25], ["As", "8g", 0.0946, 0.2124, 0.7512]], "relaxed_in": "r²SCAN", "starting_structure": "a calculated one from the Open Quantum Materials Database"}, "values": {"host_band_gap_eV": 1.89, "stable_charges": [1, 0], "transition_levels": [{"charges": "+1/0", "above_valence_band_eV": 1.83, "below_conduction_band_eV": 0.05, "kind": "shallow donor"}], "formation_energy_with_fermi_level_at_valence_band_top_eV": {"+1": 0.01, "0": 1.85}, "formation_energy_with_fermi_level_in_mid_gap_eV": 0.96, "growth_for_these_energies": {"favours_the_defect": "most", "chemical_potentials_from_elements_at_0_K_eV": {"S": -1.76, "As": -0.91}, "in_equilibrium_with": ["elemental Co", "solid TaCo from the Materials Project", "solid Ta₅S₈ (structure by analogy)"]}}, "ground_state": {"method": "r²SCAN", "program": "our DFT code", "energy_above_hull_meV_per_atom": 0, "magnetic_order": "none"}, "notes_on_the_results": {"notes": ["Charges from +1 to −1 were calculated, in a supercell of 56 atoms whose images lie 10.5 Å apart. There, at one mean-value k-point, away from Γ, VASP relaxed eleven defect structures with PBEsol, and then, with r²SCAN, the best at each charge that the defect held. A relaxation stops, often at its first step in the second functional, once it is predicted to gain under 4 meV more in the first or 8 meV in the second, and that gain is counted. One that runs out of steps may have up to 50 meV left. The size correction (after Kumagai and Oba) uses a static permittivity of 25. Of two sites it is on the one that is lowest at a charge of +1, by 0.30 eV in PBEsol. Its other charges were started only there, and on another site its levels may differ.", "Aligned by the mean electrostatic potential, HSE06's valence-band top lies 0.51 eV below r²SCAN's, and its conduction-band bottom 0.03 eV above r²SCAN's, whose gap is 1.34 eV with the supercell's settings. These values leave out spin–orbit coupling, which narrows the ground state's gap by 0.02 eV. Unless it is said below, a deep level stays put while those edges move, so its depth changes by that edge's shift.", "The level (+1/0) is shallow: no deeper state of its electron was found by a search that began in PBEsol, and a hydrogen-like model with a calculated band mass of 2.3 free-electron masses binds it by roughly 0.051 eV.", "At a charge of +1, it has 4 Co at 2.42 Å and 4 Ta at 2.79 Å, where As had 4 Co at 2.48 Å and 4 Ta at 2.79 Å.", "This method can miss carriers that trap themselves on low-spin Co in its oxides, so it may miss one on Co here, and a shallow level may in truth be deep. At a charge of −1 the extra electrons spread widely from each of the search's usual starting structures that settled in PBEsol, whose conduction band lies too low. So four distorted starting structures were relaxed again at a k-point where that band lies 0.22 eV higher. None gave a settled structure with those electrons localised in the gap. A DX centre isn't ruled out."], "on_the_method": {"known_error": "Twenty donors' levels were 0.15 eV from measured ones on average, but the seven deeper than 0.1 eV were 0.4 off and the worst 1.4; formation energies were 0.5 eV off for Schottky and Frenkel pairs, nearly all in halides, and a like calculation of neutral oxygen vacancies was 0.8 eV off."}}, "run_times": {"this_property": ["Our DFT code, r²SCAN single point (14 atoms, 45 k-points): 15 s on 4 vCPUs (AMD EPYC).", "Our DFT code, HSE06 single point with band energies (14 atoms, 81 k-points, bands at 7 k-points): 3.9 min on 16 vCPUs (AMD EPYC).", "Our DFT code, r²SCAN single point with band energies (14 atoms, 5×5×5 k-mesh, bands at 4 k-points): 26 s on 4 vCPUs (AMD EPYC).", "Our DFT code, r²SCAN DFPT Γ-point phonons, permittivity and Born charges with their ground state (14 atoms, 96 k-points, further k-points of its own for the field's response): 77 s on 16 vCPUs (AMD EPYC).", "pydefect, finite-size charge corrections, 10 runs: 3 to 4 s each on 4 vCPUs (AMD EPYC), summing to 32 s.", "Its runs, timed or not, include those on the perfect crystal, and any on an element, but not those behind its hull of competing phases."]}}